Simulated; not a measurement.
{"property": "core-level binding energies and their shifts (XPS)", "surface": "hydroxylated monoclinic HfO₂(001), with 7.6 bridging OH per nm²", "species": "XeF2 (xenon difluoride), adsorbed whole. 1 of its F is bonded to 1 Hf of the surface.", "structure_from": "r²SCAN+rVV10 in our DFT code relaxed it, after a search with a learned potential. It's the lowest structure found in which the adsorbate stays whole, but the search also met a lower product of a reaction. In that functional it lies at -0.81 eV from the clean slab and the free adsorbate.", "series": ["Core levels after adsorption of fluorinating gases on hydroxylated monoclinic HfO₂(001), with 7.6 bridging OH per nm², changing the gas", "Core levels after adsorption of XeF2 on hydroxylated HfO₂, changing its form and face", "Core levels after adsorption of XeF2 on monoclinic HfO₂(001), changing how the surface is ended"], "slab": "The slab was cut from the bulk crystal, with 4 trilayers, of which the lowest is held. Water was split on it, at places that were sought with the learned potential PET-MAD and ranked in r²SCAN+rVV10. Its back has the same ending, which is held too. Here its cell has 16 H, 72 O, 32 Hf, Xe and 2 F in all, on 1.06 nm², which makes 0.95 of the added species per nm².", "definition": "A binding energy is the energy that takes one electron out of that atom's core shell, with the other electrons relaxed and the nuclei held, as in the main line of an X-ray photoelectron spectrum (XPS). It counts from the clean face's vacuum level, with the substrate's own lines held where they are on the clean face, as spectra are aligned in practice. A measured spectrum counts from the sample's Fermi level, and so lies several eV lower, so it's the distances between the lines here, the substrate's included, that compare with one. A shift is this line less the other, so that a positive one is a higher binding energy. Its initial-state part is the change in the depth of the shell's Kohn–Sham level without a hole, and its final-state part is the rest, which is negative where the hole is better screened. Satellites, multiplets and vibrations are left out.", "method": "Plane-wave PAW DFT in VASP 6.6.1, in r²SCAN, HSE06 and PBEsol, all on that one structure, with a cutoff of 450 eV, real-space projectors, Gaussian smearing of 0.05 eV, the Γ point, and the Coulomb kernel cut off across the vacuum. The PAW files are H, O, Hf_sv_GW, Xe_GW and F. Each energy is the difference of two self-consistent total energies, with and without the hole (ΔSCF). The hole is spherical and has no spin, and the rest of the core is frozen. The runs have no spin. The electron leaves the slab. Our own classical correction turns the thin slab, with a hole in every cell, into a thick solid with one hole. It treats the hole as a charge in a layered dielectric (after Komsa and Pasquarello, Phys. Rev. Lett. 110, 095505, 2013), whose permittivity is the slab's own answer to a field in r²SCAN. With a hole the bands' fillings are held, with few or no empty bands, so VASP's warnings of too few bands and of their order are expected. The energy is minimised until a step gains under 3 meV, or for at most 16 steps (twice, if those still gain over 30), in PBEsol from the ground state's orbitals, and then in each other functional from the last one's. That aims at the state which grows out of the ground state, though where the hole pulls an empty level down, electrons can drift into it. Charges are Bader's, from critic2, and count the hole's own. They're only a rough guide to a shift, since a hole makes its atom's basin swell, and the border between two atoms of one element moves easily. So a species' gain of Bader electrons overstates what the hole draws from the slab, most of all where its atom is bonded to the surface. A bond here is a distance within about 0.4 Å of the sum of two covalent radii.", "scale": "The calculation gives only differences, so each functional is made to match one measured line of each element, which no shift depends on: F 1s at 694.31 eV in HF gas (as given by Beach, 1985); Xe 3d5/2 at 676.7 eV in Xe gas (as given by Schippers et al., 2014); Hf 4f7/2 at 14.2 eV from the Fermi level in hafnium (as given by the X-Ray Data Booklet), with HSE06 made to match r²SCAN on HfCl4 gas instead; O 1s at 539.9 eV in H2O gas (as given by Ozaki et al., 2016). ", "known_errors": "Our lab check was on OH, water and small molecules on oxides, half of them on TiO₂. r²SCAN missed 14 measured shifts between two lines of one element in one sample by 0.30 eV on average, or 11% of their mean size (HSE06 by 0.31 eV and PBEsol by 0.29 eV), and by 1.1 at most, and had the right sign in 14 of the 14 of 0.2 eV or more. It missed 4 distances between lines of unlike elements by 0.34 eV on average, or 0.16% (HSE06 by 0.26 eV and PBEsol by 0.53 eV), and by 0.5 at most. That met our own marks. It had no case like this one, with such a species on this sort of substrate, so these values' errors may be larger. A transition metal's own line in a compound is less sure: r²SCAN missed 6 measured shifts of Ti, Cr, Fe and Co between gases by 0.45 eV on average, or 18% (HSE06 by 0.30 eV). The scale of Hf is set in a metallic crystal, and carries over to other materials less well. On such scales r²SCAN's binding energies of gases were off from measurements by -0.1 to +0.1 eV for Sn, -1.2 to -0.3 eV for Ti, -1.1 to -0.3 eV for Cr, +0.3 to +0.4 eV for Fe and +0.2 to +0.9 eV for Co (at most 0.3%), and no other element was tested. A distance between such a line and another element's has that error too, and shifts between like compounds should be surer. On the molecules by which we chose the PAW files, r²SCAN's shifts differed on average from those of all-electron PySCF, whose whole core relaxes, by 0.03 eV for F (3%; 8 molecules; 0.01 eV in the final-state part alone), 0.04 eV for Xe (1%; 2 molecules; 0.05 eV in the final-state part alone), 0.04 eV for Hf (2%; 3 molecules; 0.25 eV in the final-state part alone) and 0.03 eV for O (2%; 8 molecules; 0.05 eV in the final-state part alone). In tests on a few insulators and semiconductors, a line moved by 0.03 eV on average and 0.16 at most with the holes twice as far apart, at the same coverage (21 holes, in PBEsol); by 0.03 eV on average and 0.10 at most with a thicker slab (9 holes, in PBEsol); by 0.01 eV on average and 0.08 at most with a finer k-mesh (15 holes, in PBEsol); by 0.03 eV on average and 0.13 at most with a cutoff of 600 eV and exact projectors (9 holes, in r²SCAN). Between our thin slabs of one compound, the distance of the substrate's own lines from each other varies by up to about 0.4 eV (0.7 in SrTiO₃). No shift of a surface species from a free molecule was checked against measurements, and such a one also has the error of the face's vacuum level. The lines are for this coverage, and include the field of the species in the other cells. In three PBEsol tests outside metals, a quarter of the coverage moved a line by 0.14 to 0.37 eV, or 14 to 27% of the species' change to the vacuum level. A line also depends on its structure: bonds 0.02 Å shorter moved one molecule's Hf 4f by 0.22 eV.", "substrate": {"about": "Its own lines are of a hole on one atom near the clean slab's middle, which is only 5 Å under its outermost atoms, moved by their initial-state shifts to the mean of that element's atoms there.", "binding_energy_eV": {"Hf 4f7/2": {"r²SCAN": 21.39, "HSE06": 21.39, "PBEsol": 21.0}, "O 1s": {"r²SCAN": 535.3, "HSE06": 535.31, "PBEsol": 535.4}}, "standard_deviation_of_those_atoms'_levels_in_r²SCAN_eV": {"Hf": 0.03, "O": 0.16}, "electronic_permittivity_in_the_slab's_middle_in_r²SCAN": 4.3, "change_of_the_vacuum_level_from_the_clean_face's_in_r²SCAN_eV": -0.25}, "lines": [{"line": "F 1s", "atom": "F1", "which_is": "F in XeF2, bonded to Xe, and to Hf of the surface", "atoms_like_it_with_itself": 1, "bond_lengths_ang": {"Xe": [2.08], "surface Hf": [2.35]}, "height_over_the_clean_face's_outermost_heavy_atom_ang": 0.9, "rerun": "So r²SCAN and HSE06 were run again from r²SCAN's own ground state, which stops sooner, with less of that transfer, and those are the values here. Where a transfer is real, the first value may be the better one. PBEsol's correction for the images takes the new dipole too. At first r²SCAN gave 690.42 eV.", "doubt": "Its energy was slow to settle, probably as electrons drifted into a level that the hole pulls down. So every functional's value may include some or all of that transfer, and a measured line may be split, or lie higher. ", "binding_energy_eV": {"r²SCAN": 690.65, "HSE06": 690.63, "PBEsol": 690.58}, "shifts": [{"from": "free XeF2's F bonded to Xe", "eV": {"r²SCAN": -0.69, "HSE06": -0.59, "PBEsol": -0.88}, "initial-state_part_in_r²SCAN_eV": 0.96, "final-state_part_in_r²SCAN_eV": -1.65}], "in_r²SCAN": {"bader_charge_without_and_with_the_hole_e": [-0.66, -0.02], "species'_gain_of_bader_electrons_with_the_hole": 0.25, "correction_for_the_hole's_images_already_included_eV": 3.33}}, {"line": "Xe 3d5/2", "atom": "Xe2", "which_is": "Xe in XeF2, bonded to 2 F", "atoms_like_it_with_itself": 1, "bond_lengths_ang": {"F": [1.97, 2.08]}, "height_over_the_clean_face's_outermost_heavy_atom_ang": 2.3, "binding_energy_eV": {"r²SCAN": null, "HSE06": null, "PBEsol": null}}, {"line": "F 1s", "atom": "F3", "which_is": "F in XeF2, bonded to Xe", "atoms_like_it_with_itself": 1, "bond_lengths_ang": {"Xe": [1.97]}, "height_over_the_clean_face's_outermost_heavy_atom_ang": 3.7, "rerun": "So r²SCAN and HSE06 were run again from r²SCAN's own ground state, which stops sooner, with less of that transfer, and those are the values here. Where a transfer is real, the first value may be the better one. PBEsol's correction for the images takes the new dipole too. At first r²SCAN gave 689.93 eV.", "doubt": "Its energy was slow to settle, probably as electrons drifted into a level that the hole pulls down. So every functional's value may include some or all of that transfer, and a measured line may be split, or lie higher. ", "binding_energy_eV": {"r²SCAN": 690.27, "HSE06": 690.41, "PBEsol": 690.19}, "shifts": [{"from": "free XeF2's F bonded to Xe", "eV": {"r²SCAN": -1.07, "HSE06": -0.81, "PBEsol": -1.28}, "initial-state_part_in_r²SCAN_eV": 0.95, "final-state_part_in_r²SCAN_eV": -2.02}], "in_r²SCAN": {"bader_charge_without_and_with_the_hole_e": [-0.56, 0.04], "species'_gain_of_bader_electrons_with_the_hole": 0.5, "correction_for_the_hole's_images_already_included_eV": 3.49}}, {"line": "Hf 4f7/2", "atom": "Hf4", "which_is": "surface Hf bonded to 6 O, and to F of the species", "atoms_like_it_with_itself": 1, "bond_lengths_ang": {"O": [1.98, 2.06, 2.1, 2.14, 2.17, 2.23], "species F": [2.35]}, "height_over_the_clean_face's_outermost_heavy_atom_ang": -1.1, "binding_energy_eV": {"r²SCAN": 21.44, "HSE06": 21.44, "PBEsol": 21.06}, "shifts": [{"from": "the substrate's own line", "eV": {"r²SCAN": 0.05, "HSE06": 0.05, "PBEsol": 0.05}, "initial-state_part_in_r²SCAN_eV": -0.15, "final-state_part_in_r²SCAN_eV": 0.2}], "in_r²SCAN": {"bader_charge_without_and_with_the_hole_e": [2.64, 2.81], "correction_for_the_hole's_images_already_included_eV": 3.0}}], "agreement_of_the_functionals": {"shifts_whose_sign_they_agree_on": 2, "shifts_whose_sign_they_disagree_on": 0, "other_shifts_within_0.1_eV_of_zero_in_one_or_more": 1, "their_mean_span": "0.25 eV, or 42% of the shifts' mean size"}, "clean_face's_top_atoms'_binding_energies_in_r²SCAN_eV": ["Hf bonded to 6 O, 1.2 Å deep: 21.38", "Hf bonded to 7 O, 1.5 Å deep: 21.54"], "structure": {"about": "In Å, with z along the outward normal. The atoms with lines are numbered, and the rest of the species and the slab's nearest atoms follow.", "cell_ang": [[10.179, 0.0, 0.0], [0.0, 10.368, 0.0], [0.0, 0.0, 25.0]], "atoms": ["F1 0.00 0.00 0.00", "Xe2 1.24 -0.90 1.41", "F3 2.37 -1.73 2.79", "Hf4 -0.84 -0.77 -2.05", "O -2.34 0.22 -1.24", "O 0.41 0.74 -2.67", "O -1.38 -2.24 -3.45", "O -1.64 -2.38 -0.89", "O 1.03 -1.83 -1.71", "O -1.86 0.26 -3.74", "H 1.66 -1.13 -1.40", "H -1.10 2.14 -0.47", "H -3.48 -1.14 -1.23", "H -1.12 -3.08 -0.48", "O 2.86 0.22 -1.22", "Hf -2.92 1.73 -2.40", "O -1.63 2.77 -0.96", "Hf -2.88 -3.45 -2.38", "Hf -0.29 1.36 -4.65", "O -4.10 -1.81 -1.60", "Hf -2.51 -1.26 -5.08", "O 3.44 -2.38 -0.92"]}, "run_times": ["the ground state of a slab in VASP, in PBEsol and then r²SCAN and then HSE06, with its answer to a field (123 atoms): 1,934 s on 16 vCPUs (Intel Xeon).", "a core hole of a slab in VASP, in PBEsol and then r²SCAN and then HSE06, 4 runs (123 atoms): 1,494 to 2,385 s each on 16 vCPUs (AMD EPYC, Intel Xeon).", "a core hole of a slab in VASP, in r²SCAN and then HSE06, 2 runs (123 atoms): 1,508 to 3,010 s each on 16 vCPUs (AMD EPYC, Intel Xeon)."]}